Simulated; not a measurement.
{"formula": "Ba2InGaO5", "space_group": "Imma", "property": "Pockels effect", "method": {"name": "the symmetry of the structure as r²SCAN relaxed it, within 0.03 Å", "program": "dft", "known_error": "It is exact for that structure, but the relaxation can lose a weak distortion, and can't find one that the starting structure's symmetry forbids."}, "notes": ["The remaining notes are on the crystal's structure and ground state.", "The gap of an oxide of Zn, Cd, In or tetravalent Sn in r²SCAN is often half the real one."], "values": {"largest_r_pm_per_V": 0.0, "largest_n3r_pm_per_V": 0.0, "largest_n3r_over_the_permittivity_along_the_field_pm_per_V": 0.0}, "structure": {"cell": {"a": 5.939, "b": 15.535, "c": 6.136}, "sites": [["Ba", "8h", 0, 0.1191, 0.5057], ["In", "4a", 0, 0, 0], ["Ga", "4e", 0, 0.25, 0.0651], ["O", "4c", 0.25, 0.25, 0.25], ["O", "8g", 0.25, 0.0113, 0.25], ["O", "8h", 0, 0.1459, 0.9296]], "relaxed_in": "r²SCAN", "starting_structure": "a calculated one from the Materials Project"}, "ground_state": {"method": "r²SCAN", "program": "dft", "energy_above_hull_meV_per_atom": 0, "magnetic_order": "none"}, "notes_on_the_results": {"notes": ["It is zero, since the crystal has an inversion centre.", "The remaining notes are on the crystal's structure and ground state.", "The crystal's relaxation began in space group Ima2 with 18 atoms in the primitive cell, and ended within 0.03 Å of the higher symmetry of space group Imma."]}}